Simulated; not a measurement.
{"formula": "InGaWO6", "space_group": "P-31c", "property": "electronic permittivity and Born charges", "method": {"name": "HSE06 perturbation theory, with the ions held, on the structure from r²SCAN", "program": "dft", "known_error": "In our tests of HSE06 on 19 crystals without moments, the electronic permittivity was typically 2% from the measured one, and at worst 35% too low."}, "notes": ["The indices and the reflectance, at normal incidence, hold well below the gap and above the vibrations, and the polarisability is by Clausius and Mossotti's relation. A single permittivity is a mean over directions, and the single index and the reflectance follow from the mean electronic permittivity. The principal indices are listed lowest first, and the birefringence is their spread.", "Tensors have x along a and y in the plane of a and b, and a Born tensor is that of the atom at its site's listed position, with a row for each direction of the field.", "The structure's stability wasn't tested in HSE06.", "The values leave out spin–orbit coupling.", "The remaining notes are on the crystal's structure and ground state.", "In a wide-gap oxide of Ti, V, Nb, Ta, Mo or W, the gap in r²SCAN is typically 0 to 15% below the measured edge of absorption, by our tests."], "structure": {"cell": {"a": 5.064, "c": 9.211}, "sites": [["In", "2b", 0, 0, 0], ["Ga", "2c", "1/3", "2/3", 0.25], ["W", "2d", "2/3", "1/3", 0.25], ["O", "12i", 0.0084, 0.3593, 0.6356]], "relaxed_in": "r²SCAN", "starting_structure": "a calculated one from the Alexandria database"}, "values": {"electronic_permittivity": 4.58, "refractive_index": 2.14, "principal_refractive_indices": [2.026, 2.193, 2.193], "birefringence": 0.168, "reflectance_below_the_gap": 0.132, "electronic_polarisability_Å3_per_formula_unit": 13.3, "electronic_permittivity_tensor": [[4.81, 0, 0], [0, 4.81, 0], [0, 0, 4.1]], "born_charges_e": [{"site": "In", "mean": 4.12, "tensor": [[3.85, -0.7, 0], [0.7, 3.85, 0], [0, 0, 4.64]]}, {"site": "Ga", "mean": 3.25, "tensor": [[3.99, 0, 0], [0, 3.99, 0], [0, 0, 1.76]]}, {"site": "W", "mean": 7.68, "tensor": [[8.37, 0, 0], [0, 8.37, 0], [0, 0, 6.3]]}, {"site": "O", "mean": -2.51, "tensor": [[-2.43, -0.77, -0.18], [-0.84, -2.97, -1.08], [-0.18, -1.16, -2.12]]}]}, "ground_state": {"method": "r²SCAN", "program": "dft", "energy_above_hull_meV_per_atom": 42, "magnetic_order": "none"}, "run_times": {"this_property": ["HSE06 single point (18 atoms, 18 k-points): 12 s on 16 vCPUs (AMD EPYC).", "HSE06 DFPT permittivity and Born charges with their ground state (18 atoms, 18 k-points, further k-points of its own for the field's response): 2.1 min on 16 vCPUs (Intel Xeon).", "Together these used 36 vCPU-minutes."]}}